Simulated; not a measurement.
{"formula": "Cu(NH3)Cl", "space_group": "I2_13", "property": "orbital make-up of the electronic states", "method": {"name": "r²SCAN+rVV10, with Löwdin's projections of the states", "program": "our DFT code", "known_error": "In our tests on 61 crystals, our DFT code and VASP agreed within 0.05 eV on a centre and 1 point on a share nine times in ten, but another choice of orbitals often changes a share by 10 to 60% of itself, and typically moves a centre by 0.1 eV, or by 0.3 for an early metal's d and 0.7 for a metal's p."}, "notes": ["Our DFT code projects the states on free atoms' orbitals, made orthogonal by Löwdin's method, and our own script averages over energy, so counts and shares are approximate.", "A shell's centre is the mean energy of the middle 80% of its filled states, over all its element's atoms, and its marks are the means around their 10% and 90% points. Its count includes its share of the bonds, so a formally empty shell has one too.", "What a shell has below the lowest energy that is counted, as in the 2s bands of N, O and F, is left out, so its count can be short.", "Energies are from the valence-band top, and states are counted down to −12 eV. A shell may have gaps between its marks, so its centre is a mean and needn't be a level. Weight in a distant band can pull a mark far out, and the centre too.", "The shares of the highest filled and the lowest empty state are means over any states that are degenerate with them. Those within 0.3 eV can differ, since a flatter band nearby can outweigh that state.", "The remaining notes are on the crystal's structure and ground state.", "r²SCAN binds monovalent Cu in halides too weakly against divalent Cu and the metal, by 0.3 to 0.5 eV for each Cu atom in our tests against measurement. So it makes the real CuCl, CuBr and CuI unstable, and halides with less Cu too stable.", "r²SCAN+rVV10 puts Cu's and Ag's filled d levels too high, so such a compound's gap is typically 0.6 to 1.1 eV too narrow, and can close."], "caution": "Some of these results are doubtful; see the notes after them.", "values": {"filled_shells": {"Cu 3d": {"electrons_per_atom": 9.7, "centre_eV": -1.68, "lower_mark_eV": -3.3, "upper_mark_eV": -1.1}, "N 2p": {"electrons_per_atom": 4.4, "centre_eV": -7.48, "lower_mark_eV": -8.7, "upper_mark_eV": -4.2}, "H 1s": {"electrons_per_atom": 0.5, "centre_eV": -8.56, "lower_mark_eV": -8.8, "upper_mark_eV": -6.5}, "Cl 3p": {"electrons_per_atom": 5.6, "centre_eV": -3.93, "lower_mark_eV": -5.3, "upper_mark_eV": -2.1}}, "shares_within_0.3_eV_of_the_valence_band_top_percent": {"Cu 3d": 71, "Cl 3p": 10, "N 2p": 8, "the rest": 11}, "shares_within_0.3_eV_of_the_conduction_band_bottom_percent": {"H 1s": 16, "Cu 3d": 16, "Cl 3p": 6, "N 2p": 3, "the rest": 58}, "shares_of_the_highest_filled_state_percent": {"Cu 3d": 70, "Cl 3p": 11, "N 2p": 9, "the rest": 10}, "shares_of_the_lowest_empty_state_percent": {"Cu 3d": 18, "H 1s": 16, "Cl 3p": 5, "N 2p": 2, "the rest": 59}}, "structure": {"cell": {"a": 8.26}, "sites": [["Cu", "8a", 0.3718, 0.3718, 0.3718], ["N", "8a", 0.2404, 0.2404, 0.2404], ["H", "24c", 0.1609, 0.3075, 0.1732], ["Cl", "8a", 0.0183, 0.0183, 0.0183]], "relaxed_in": "r²SCAN+rVV10", "starting_structure": "a measured one from the Crystallography Open Database"}, "ground_state": {"method": "r²SCAN+rVV10", "program": "our DFT code", "energy_above_hull_meV_per_atom": 50, "magnetic_order": "none"}, "notes_on_the_results": {"notes": ["The rest of the states lies in shells that aren't named, such as most elements' outer s, or in no orbital, as between the atoms. At the conduction-band bottom it is so large that the named shells are a poor description. Most metals' empty p shells aren't projected on, so their neighbours' counts and shares take in part of that weight.", "The remaining notes are on the crystal's structure and ground state.", "Its volume ends 5% smaller than in the measured structure from which it began, which is beyond the usual error."]}, "run_times": {"this_property": ["Our DFT code, r²SCAN+rVV10 single point with density of states (24 atoms, 5×5×5 k-mesh, 10×10×10 k-mesh for the density of states): 21 s on 16 vCPUs (AMD EPYC)."]}}